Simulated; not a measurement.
{"series": "Crystals in P4/mbm with 2 Pb, 4 Pd and 4 X in the primitive cell: Hall coefficients", "what_changes": "the element X, and at times its site or the structure's type", "about": "These values are gathered from the members' own records, and the series may have further members that aren't given here. A pair of members is compared in the methods that have both. The methods disagree on it if two put it in opposite orders, each by more than any stated margin, and it's otherwise too close to tell if one is within that margin. Signs are counted likewise. A percentage is null where the mean size is within the margin. Agreement between methods doesn't show that they're right.", "quantities": [{"quantity": "the mean weak-field Hall coefficient at 295 K, for equal mean free paths, in 1e-10 m³/C", "methods_and_checks": ["Plane-wave PAW DFT, on perfect crystals at zero pressure, some of which may really be disordered, or stable only at another pressure or temperature. The main method is r²SCAN. Every method takes the main one's 0 K lattice. The transport is semiclassical, and the scattering isn't calculated: all states are assumed to have equal paths. The mean is a third of the Hall tensor's trace, and is negative for electrons. Our Hall coefficients missed their lab check, which was fixed beforehand for equal paths. In 15 nonmagnetic compounds at room temperature, two of them silicides and none an aluminide, the main method's differed from the measured ones by a median 59%, with one sign wrong, and 5 of 14 elements' signs were wrong too. For equal times the compounds' differed by 57%, with no sign wrong. With the phonons' own scattering they differed by 39%, with no sign wrong, in the 14 that gave a value. Most of the measurements are of films or were read off figures, and three doubtful ones were left out. Other studies of three of our worst misses, which we looked for only afterwards, differ from those used by up to tenfold and lie nearer to ours, so these figures may overstate our errors up to twofold."], "members": [{"member": "La2Pd2Pb (P4/mbm)", "note": "The mean Hall coefficient's sign depends on the scattering: r²SCAN's for equal paths is the opposite of that for equal times, and so may be wrong. In r²SCAN its bands' parts of the mean Hall coefficient for equal paths nearly cancel, so unequal scattering could change even its sign.", "r²SCAN": -0.344, "PBEsol": -1.04, "LAK": -0.003, "HSE06": -0.068, "r²SCAN with spin–orbit coupling": 0.171}, {"member": "Lu2Pd2Pb (P4/mbm)", "note": "In r²SCAN its bands' parts of the mean Hall coefficient for equal paths nearly cancel, so unequal scattering could change even its sign. In r²SCAN the Hall tensor's terms change sharply with energy, which our row of energies may not resolve, so at 295 K it may be 10% off or more.", "r²SCAN": 0.261, "PBEsol": 0.353, "LAK": 0.026, "HSE06": -0.002, "r²SCAN with spin–orbit coupling": 1.18}], "agreement": {"margin": 0.05, "all methods": {"on_each_member's_sign": {"agree": 0, "disagree": 1, "too_close_to_tell": 1}, "on_each_pair's_order": {"agree": 0, "disagree": 0, "too_close_to_tell": 1}}, "PBEsol against r²SCAN": {"on_each_member's_sign": {"agree": 2, "disagree": 0}, "on_each_pair's_order": {"agree": 1, "disagree": 0}, "mean_difference": -0.302, "mean_absolute_difference_as_percent_of_the_mean_size": 130.2, "mean_absolute_difference_in_changes_between_members_as_percent_of_their_mean_size": 130.2}, "LAK against r²SCAN": {"on_each_member's_sign": {"agree": 0, "disagree": 0, "too_close_to_tell": 2}, "on_each_pair's_order": {"agree": 0, "disagree": 0, "too_close_to_tell": 1}, "mean_difference": 0.053, "mean_absolute_difference_as_percent_of_the_mean_size": 95.2, "mean_absolute_difference_in_changes_between_members_as_percent_of_their_mean_size": 95.2}, "HSE06 against r²SCAN": {"on_each_member's_sign": {"agree": 1, "disagree": 0, "too_close_to_tell": 1}, "on_each_pair's_order": {"agree": 1, "disagree": 0}, "mean_difference": 0.0065, "mean_absolute_difference_as_percent_of_the_mean_size": 89.1, "mean_absolute_difference_in_changes_between_members_as_percent_of_their_mean_size": 89.1}, "r²SCAN with spin–orbit coupling against r²SCAN": {"on_each_member's_sign": {"agree": 1, "disagree": 1}, "on_each_pair's_order": {"agree": 1, "disagree": 0}, "mean_difference": 0.717, "mean_absolute_difference_as_percent_of_the_mean_size": 237.0, "mean_absolute_difference_in_changes_between_members_as_percent_of_their_mean_size": 66.8}}}, {"quantity": "the mean weak-field Hall coefficient at 295 K, for equal relaxation times, in 1e-10 m³/C", "methods_and_checks": ["Plane-wave PAW DFT, on perfect crystals at zero pressure, some of which may really be disordered, or stable only at another pressure or temperature. The main method is r²SCAN. Every method takes the main one's 0 K lattice. The transport is semiclassical, and the scattering isn't calculated: all states are assumed to have equal times. The mean is a third of the Hall tensor's trace, and is negative for electrons. Our Hall coefficients missed their lab check, which was fixed beforehand for equal paths. In 15 nonmagnetic compounds at room temperature, two of them silicides and none an aluminide, the main method's differed from the measured ones by a median 59%, with one sign wrong, and 5 of 14 elements' signs were wrong too. For equal times the compounds' differed by 57%, with no sign wrong. With the phonons' own scattering they differed by 39%, with no sign wrong, in the 14 that gave a value. Most of the measurements are of films or were read off figures, and three doubtful ones were left out. Other studies of three of our worst misses, which we looked for only afterwards, differ from those used by up to tenfold and lie nearer to ours, so these figures may overstate our errors up to twofold."], "members": [{"member": "La2Pd2Pb (P4/mbm)", "note": "The mean Hall coefficient's sign depends on the scattering: r²SCAN's for equal paths is the opposite of that for equal times, and so may be wrong. In r²SCAN its bands' parts of the mean Hall coefficient for equal paths nearly cancel, so unequal scattering could change even its sign.", "r²SCAN": 1.7, "PBEsol": 0.563, "LAK": 1.91, "HSE06": 1.88, "r²SCAN with spin–orbit coupling": 0.756}, {"member": "Lu2Pd2Pb (P4/mbm)", "note": "In r²SCAN its bands' parts of the mean Hall coefficient for equal paths nearly cancel, so unequal scattering could change even its sign. In r²SCAN the Hall tensor's terms change sharply with energy, which our row of energies may not resolve, so at 295 K it may be 10% off or more.", "r²SCAN": 0.973, "PBEsol": 0.959, "LAK": 0.726, "HSE06": 0.607, "r²SCAN with spin–orbit coupling": 0.236}], "agreement": {"margin": 0.05, "all methods": {"on_each_member's_sign": {"agree": 2, "disagree": 0}, "on_each_pair's_order": {"agree": 0, "disagree": 1}}, "PBEsol against r²SCAN": {"on_each_member's_sign": {"agree": 2, "disagree": 0}, "on_each_pair's_order": {"agree": 0, "disagree": 1}, "mean_difference": -0.576, "mean_absolute_difference_as_percent_of_the_mean_size": 43.1, "mean_absolute_difference_in_changes_between_members_as_percent_of_their_mean_size": 154.5}, "LAK against r²SCAN": {"on_each_member's_sign": {"agree": 2, "disagree": 0}, "on_each_pair's_order": {"agree": 1, "disagree": 0}, "mean_difference": -0.0185, "mean_absolute_difference_as_percent_of_the_mean_size": 17.1, "mean_absolute_difference_in_changes_between_members_as_percent_of_their_mean_size": 62.9}, "HSE06 against r²SCAN": {"on_each_member's_sign": {"agree": 2, "disagree": 0}, "on_each_pair's_order": {"agree": 1, "disagree": 0}, "mean_difference": -0.093, "mean_absolute_difference_as_percent_of_the_mean_size": 20.4, "mean_absolute_difference_in_changes_between_members_as_percent_of_their_mean_size": 75.1}, "r²SCAN with spin–orbit coupling against r²SCAN": {"on_each_member's_sign": {"agree": 2, "disagree": 0}, "on_each_pair's_order": {"agree": 1, "disagree": 0}, "mean_difference": -0.841, "mean_absolute_difference_as_percent_of_the_mean_size": 62.9, "mean_absolute_difference_in_changes_between_members_as_percent_of_their_mean_size": 28.5}}}, {"quantity": "the transverse magnetoresistance at 295 K, in 10 T and for a path of 10 nm, in %", "methods_and_checks": ["Plane-wave PAW DFT, on perfect crystals at zero pressure, some of which may really be disordered, or stable only at another pressure or temperature. The main method is r²SCAN. Every method takes the main one's 0 K lattice. The transport is semiclassical, and the scattering isn't calculated: all states are assumed to have equal paths. It's a mean over three axes at right angles, and has no lab check."], "members": [{"member": "La2Pd2Pb (P4/mbm)", "r²SCAN": 2.1, "PBEsol": 2.2, "LAK": 2.0, "HSE06": 1.8, "r²SCAN with spin–orbit coupling": 2.6}, {"member": "Lu2Pd2Pb (P4/mbm)", "r²SCAN": 1.5, "PBEsol": 1.6, "LAK": 1.5, "HSE06": 1.5, "r²SCAN with spin–orbit coupling": 1.7}], "agreement": {"margin": 0.01, "all methods": {"on_each_member's_sign": {"agree": 2, "disagree": 0}, "on_each_pair's_order": {"agree": 1, "disagree": 0}}, "PBEsol against r²SCAN": {"on_each_member's_sign": {"agree": 2, "disagree": 0}, "on_each_pair's_order": {"agree": 1, "disagree": 0}, "mean_difference": 0.1, "mean_absolute_difference_as_percent_of_the_mean_size": 5.6, "mean_absolute_difference_in_changes_between_members_as_percent_of_their_mean_size": 0.0}, "LAK against r²SCAN": {"on_each_member's_sign": {"agree": 2, "disagree": 0}, "on_each_pair's_order": {"agree": 1, "disagree": 0}, "mean_difference": -0.05, "mean_absolute_difference_as_percent_of_the_mean_size": 2.8, "mean_absolute_difference_in_changes_between_members_as_percent_of_their_mean_size": 16.7}, "HSE06 against r²SCAN": {"on_each_member's_sign": {"agree": 2, "disagree": 0}, "on_each_pair's_order": {"agree": 1, "disagree": 0}, "mean_difference": -0.15, "mean_absolute_difference_as_percent_of_the_mean_size": 8.3, "mean_absolute_difference_in_changes_between_members_as_percent_of_their_mean_size": 50.0}, "r²SCAN with spin–orbit coupling against r²SCAN": {"on_each_member's_sign": {"agree": 2, "disagree": 0}, "on_each_pair's_order": {"agree": 1, "disagree": 0}, "mean_difference": 0.35, "mean_absolute_difference_as_percent_of_the_mean_size": 19.4, "mean_absolute_difference_in_changes_between_members_as_percent_of_their_mean_size": 50.0}}}]}